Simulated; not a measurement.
{"formula": "Sc3InB4", "space_group": "Pmmm", "property": "Bader charges", "method": {"name": "r²SCAN, with Bader's analysis of the density", "program": "our DFT code", "known_error": "In our tests on over 100 crystals, our DFT code's and VASP's mean charges of an element differed by 0.01 e in the median, and by about 0.3 e at most, in perchlorates, where our DFT code's match a calculation with all the electrons."}, "notes": ["Sites are numbered by element in the order of the structure's list, and are given only where an element's atoms differ by 0.05 e or more.", "A Bader charge is not an oxidation state: in a salt it's usually smaller, and in an alloy it also counts how the atoms share the space.", "Our own script averages the atoms' charges, and gives any maximum of the density on a bond between two like atoms of a non-metal or metalloid to those atoms.", "Electrons between the atoms, as in an electride, count as an atom's unless the density has a maximum there."], "values": {"mean_charges_e": {"Sc": 1.53, "In": -0.79, "B": -0.95}, "charges_of_unlike_sites_e": {"Sc1": 1.58, "Sc2": 1.5, "B1": -1.14, "B2": -0.75}, "mean_basin_volumes_Å3": {"Sc": 10.3, "In": 26.0, "B": 11.6}}, "structure": {"cell": {"a": 3.17, "b": 3.57, "c": 9.108}, "sites": [["Sc", "1a", 0, 0, 0], ["Sc", "2s", 0.5, 0, 0.2936], ["In", "1g", 0, 0.5, 0.5], ["B", "2r", 0, 0.5, 0.1915], ["B", "2t", 0.5, 0.5, 0.1005]], "relaxed_in": "r²SCAN", "starting_structure": "a calculated one from the Open Quantum Materials Database"}, "ground_state": {"method": "r²SCAN", "program": "our DFT code", "energy_above_hull_meV_per_atom": 80, "magnetic_order": "none"}, "run_times": {"this_property": ["Our DFT code, r²SCAN single point with Bader charges (8 atoms, 864 k-points): 21 s on 4 vCPUs (AMD EPYC)."]}}